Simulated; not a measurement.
{"formula": "Ca3BN3", "space_group": "P4/mmm", "property": "large polarons", "method": {"name": "r²SCAN, by Fröhlich's model and Feynman's solution of it, from the band masses, the Born charges and the vibrations at Γ", "program": "dft", "known_error": "In our tests on six simple semiconductors and halides, the electrons' coupling lay within 20% of the value that follows from measurements in five (listed by Devreese, arXiv:cond-mat/0004497) and was half of it in CuCl (whose measured phonon we took from memory), and holes, edges of d or f bands and compounds of Pb, Bi or Po weren't tested."}, "notes": ["Masses are in electron masses, at the polar phonons' energy from each band edge, and α is the Fröhlich coupling. The model leaves out short-range forces, which can trap a carrier whatever its α."], "caution": "Some of these results are doubtful; see the notes after them.", "values": {"electron_frohlich_coupling": 1.43, "electron_polaron_binding_meV": 85, "electron_polaron_mass_m_e": 0.54, "hole_frohlich_coupling": 2.22, "hole_polaron_binding_meV": 135, "hole_polaron_mass_m_e": 1.6, "mean_longitudinal_polar_phonon_meV": 59}, "structure": {"cell": {"a": 3.547, "c": 8.108}, "sites": [["Ca", "1a", 0, 0, 0], ["Ca", "2h", 0.5, 0.5, 0.2771], ["B", "1b", 0, 0, 0.5], ["N", "1c", 0.5, 0.5, 0], ["N", "2g", 0, 0, 0.334]], "relaxed_in": "r²SCAN", "starting_structure": "a measured one from the Crystallography Open Database"}, "ground_state": {"method": "r²SCAN", "program": "dft", "energy_above_hull_meV_per_atom": 0, "magnetic_order": "none"}, "notes_on_the_results": {"notes": ["ε∞ is 4.88 and ε₀ is 15.7, and 1/ε∞ − 1/ε₀, as a mean over directions, is 0.143. The longitudinal polar modes that screen most lie between 42 and 78 meV.", "Electrons, at Γ: the conductivity mass is 0.41, and α uses ⟨√m⟩² = 0.41. Summed over the polar modes, α is 1.43, and with a mean phonon of 59 meV the length √(ħ/2mω) is 12.6 Å. The polaron is bound by 85.5 meV, and its mass is 0.54.", "Holes, at Z: the conductivity mass is 0.83, and α uses ⟨√m⟩² = 1.1, over 2 bands. Summed over the polar modes, α is 2.22, and with a mean phonon of 59 meV the length √(ħ/2mω) is 7.5 Å. The polaron is bound by 135 meV, and its mass is 1.6. With the band's anisotropy, the coupling adds to the polaron's mass, to first order, as α = 3.13 would in a round band. The bands' mixing, which is left out, would make the polaron heavier. By direction and band, the masses run from about 0.30 to 48 or more, so one mass stands for them only roughly. Many carriers would lie further from the edge than the band was followed, so the conductivity mass and the polaron's mass are rough. The band is no ellipsoid, and by a rough estimate its warping could change the polaron's mass by a tenth to a fifth. At Γ the valence bands are within 0.03 eV of this edge, which a parabola with that conductivity mass wouldn't be, so the holes' values are rough.", "Each band within 0.12 eV of an edge is calculated out to 0.4 Å⁻¹ from it, and interpolated smoothly between the calculated directions. The conductivity mass is from the carriers' mean squared speed in those bands, by Boltzmann's weights. Their kT is set to two fifths of the phonons' energy, so that a parabolic band's current would be carried at that energy.", "For the coupling and the range of masses, a band is taken as a parabola in each direction, which understates α and the polaron's mass where it flattens further out. Where it doesn't reach the phonons' energy, the parabola is fitted where it comes nearest to that, and is rough. In the coupling, a split-off band counts by its Boltzmann factor at 300 K, or is left out if it's over 0.04 eV away and flat in some direction. A polaron's mass is the conductivity mass times the factor that Feynman's whole solution gives for the ellipsoid that best fits its band.", "With so narrow a calculated gap, ε∞ and a light band's mass can be far off, and the polarons' values with them.", "The remaining notes are on the crystal's structure and ground state.", "At its size, the gap in r²SCAN is typically 20 to 40% too narrow, by our tests, and can be under half the real one."]}, "run_times": {"this_property": ["r²SCAN DFPT Γ-point phonons, permittivity and Born charges with their ground state (7 atoms, 216 k-points, 288-point k-mesh for the field's response in a reduced basis): 93 s on 16 vCPUs (AMD EPYC).", "r²SCAN single point with band energies, 3 runs (7 atoms, 216 k-points): from 3 s (bands at 49 k-points) to 11 s (bands at 169 k-points) on 4 vCPUs, summing to 18 s.", "Together these used 26 vCPU-minutes."]}}